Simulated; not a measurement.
{"formula": "Pb5HfTi4O15", "space_group": "Cm", "property": "orbital make-up of the electronic states", "method": {"name": "r²SCAN, with Löwdin's projections of the states", "program": "our DFT code", "known_error": "In our tests on 61 crystals, our DFT code and VASP agreed within 0.05 eV on a centre and 1 point on a share nine times in ten, but another choice of orbitals often changes a share by 10 to 60% of itself, and typically moves a centre by 0.1 eV, or by 0.3 for an early metal's d and 0.7 for a metal's p."}, "notes": ["Our DFT code projects the states on free atoms' orbitals, made orthogonal by Löwdin's method, and our own script averages over energy, so counts and shares are approximate.", "A shell's centre is the mean energy of the middle 80% of its filled states, over all its element's atoms, and its marks are the means around their 10% and 90% points. Its count includes its share of the bonds, so a formally empty shell has one too.", "What a shell has below the lowest energy that is counted, as in the 2s bands of N, O and F, is left out, so its count can be short.", "Energies are from the valence-band top, and states are counted down to −12 eV, or −17 for Pb 6s. A shell may have gaps between its marks, so its centre is a mean and needn't be a level. Weight in a distant band can pull a mark far out, and the centre too.", "The shares of the highest filled and the lowest empty state are means over any states that are degenerate with them. Those within 0.3 eV can differ, since a flatter band nearby can outweigh that state.", "The rest of the states lies in shells that aren't named, such as most elements' outer s, or in no orbital, as between the atoms. Most metals' empty p shells aren't projected on, so their neighbours' counts and shares take in part of that weight.", "These states are calculated without spin–orbit coupling, which would split Hf 5d and Pb 6p.", "The remaining notes are on the crystal's structure and ground state.", "The gap in r²SCAN is typically 20 to 30% too narrow, by our tests."], "values": {"filled_shells": {"Pb 6s": {"electrons_per_atom": 1.8, "centre_eV": -5.62, "lower_mark_eV": -7.5, "upper_mark_eV": -0.9}, "Pb 6p": {"electrons_per_atom": 0.9, "centre_eV": -3.52, "lower_mark_eV": -4.9, "upper_mark_eV": -1.3}, "Hf 5d": {"electrons_per_atom": 1.8, "centre_eV": -3.81, "lower_mark_eV": -6.4, "upper_mark_eV": -1.8}, "Ti 3d": {"electrons_per_atom": 2.0, "centre_eV": -3.59, "lower_mark_eV": -5.3, "upper_mark_eV": -1.9}, "O 2p": {"electrons_per_atom": 4.9, "centre_eV": -2.8, "lower_mark_eV": -4.9, "upper_mark_eV": -1.2}}, "shares_within_0.3_eV_of_the_valence_band_top_percent": {"O 2p": 67, "Pb 6s": 26, "Pb 6p": 5, "Ti 3d": 1, "the rest": 1}, "shares_within_0.3_eV_of_the_conduction_band_bottom_percent": {"Ti 3d": 92, "O 2p": 4, "Hf 5d": 2, "Pb 6p": 2, "the rest": 1}, "shares_of_the_highest_filled_state_percent": {"O 2p": 69, "Pb 6s": 26, "Pb 6p": 4, "the rest": 1}, "shares_of_the_lowest_empty_state_percent": {"Ti 3d": 94, "Hf 5d": 3, "Pb 6p": 2, "O 2p": 1}}, "structure": {"cell": {"a": 10.265, "b": 5.536, "c": 11.877, "beta": 101.39}, "sites": [["Pb", "2a", 0, 0, 0], ["Pb", "2a", 0.1935, 0, 0.6105], ["Pb", "2a", 0.3945, 0, 0.2098], ["Pb", "2a", 0.5965, 0, 0.8079], ["Pb", "2a", 0.7906, 0, 0.4145], ["Hf", "2a", 0.716, 0, 0.1187], ["Ti", "2a", 0.1071, 0, 0.3193], ["Ti", "2a", 0.3225, 0, 0.9179], ["Ti", "2a", 0.5117, 0, 0.5184], ["Ti", "2a", 0.9141, 0, 0.7152], ["O", "2a", 0.1581, 0, 0.8366], ["O", "2a", 0.3499, 0, 0.4393], ["O", "2a", 0.5401, 0, 0.0243], ["O", "2a", 0.7523, 0, 0.633], ["O", "2a", 0.9435, 0, 0.2368], ["O", "4b", 0.0017, 0.2492, 0.6352], ["O", "4b", 0.0975, 0.2504, 0.4361], ["O", "4b", 0.1968, 0.2409, 0.2404], ["O", "4b", 0.3052, 0.2437, 0.0333], ["O", "4b", 0.4032, 0.2531, 0.8321]], "relaxed_in": "r²SCAN", "starting_structure": "a calculated one from the Materials Project"}, "ground_state": {"method": "r²SCAN", "program": "our DFT code", "energy_above_hull_meV_per_atom": 12, "magnetic_order": "none"}, "run_times": {"this_property": ["Our DFT code, r²SCAN single point with density of states (25 atoms, 75 k-points, 720-point k-mesh for the density of states): 4.2 min on 16 vCPUs (Intel Xeon)."]}}